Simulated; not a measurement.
{"formula": "K3LiZr2Te6", "space_group": "C2/m", "property": "relaxed structure and formation energy", "method": {"name": "r²SCAN+rVV10", "program": "dft"}, "notes": ["A learned potential took the relaxation's first steps, and DFT finished it. No distortion of lower symmetry was looked for, except any that an order of spins or orbitals brings, so the crystal may be unstable against one.", "The values with spin–orbit coupling rest on a further run, with no atom moved. All the others leave it out.", "The hull is built from a list of measured and predicted phases of these elements, in the same method. Most of those were relaxed by a learned potential and then loosely by DFT, which in a few left the potential's cell as it was.", "In our tests the cohesive energies of 22 transition metals missed by 0.4 eV per atom on average, and a compound carries its elements' errors in proportion.", "A label such as K1 counts that element's sites, in the structure's order.", "The formation energy is relative to bcc K, bcc Li, ω-Zr (lower in r²SCAN+rVV10 than its usual form) and trigonal Te.", "Our list of phases has no other structure of this formula, so none was compared.", "Without spin–orbit coupling, a narrow gap in r²SCAN+rVV10 of a compound of Sb, Te, Hg or Tl can be too wide as well as too narrow.", "With spin–orbit coupling a gap in r²SCAN+rVV10 is usually too narrow, so it needn't be nearer the real one than the gap without."], "values": {"formation_energy_eV_per_atom": -1.197, "energy_above_hull_meV_per_atom": 0, "cohesive_energy_eV_per_atom": 3.81, "band_gap_eV": 0.96, "gap_is_direct": false, "least_direct_gap_eV": 1.28, "density_g_per_cm3": 4.61, "volume_Å3_per_atom": 32.19, "magnetic_order": "none", "formation_energy_with_spin_orbit_eV_per_atom": -1.19, "band_gap_with_spin_orbit_eV": 0.68, "least_direct_gap_with_spin_orbit_eV": 0.98, "dimensions_of_bonding": 3, "is_polar": false, "nearest_neighbours_Å": {"Zr–Te": 2.92, "Li–Te": 3.02, "K–Te": 3.4}, "neighbours": {"K1": "6 Te (2 at 3.40 and 4 at 3.48 Å) [KTe₆ octahedron, angles 76 to 104°]", "K2": "6 Te (2 at 3.42, 2 at 3.45 and 2 at 3.48 Å) [KTe₆ octahedron, angles 75 to 106°]", "Li": "6 Te (2 at 3.02 and 4 at 3.06 Å) [LiTe₆ octahedron, angles 86 to 94°]", "Zr": "6 Te (2 at 2.92 and 4 at 2.93 Å) [ZrTe₆ octahedron, angles 85 to 92°]", "Te1": "2 Zr at 2.93 Å, 1 Li at 3.02 Å and 3 K (1 at 3.40 and 2 at 3.45 Å)", "Te2": "2 Zr at 2.92 and 2.93 Å, 1 Li at 3.06 Å and 3 K (1 at 3.42 and 2 at 3.48 Å)"}, "lowest_mixture_of_other_formulas": [{"formula": "K2ZrTe3", "space_group": "P2_1/m", "share_of_atoms": 0.5, "formation_energy_eV_per_atom": -1.216, "structure_is_from": "OQMD"}, {"formula": "KLiZrTe3", "space_group": "P2_1/m", "share_of_atoms": 0.5, "formation_energy_eV_per_atom": -1.17, "structure_is_from": "Alexandria"}], "energy_above_that_mixture_meV_per_atom": -4}, "structure": {"cell": {"a": 7.45, "b": 12.922, "c": 8.4, "beta": 107.15}, "sites": [["K", "2a", 0, 0, 0], ["K", "4g", 0, 0.3394, 0], ["Li", "2d", 0, 0.5, 0.5], ["Zr", "4h", 0, 0.1679, 0.5], ["Te", "4i", 0.2216, 0, 0.699], ["Te", "8j", 0.2411, 0.3268, 0.7032]], "relaxed_in": "r²SCAN+rVV10", "before_relaxation": {"source": "a calculated one from the Alexandria database", "space_group": "C2/m", "cell": {"a": 7.515, "b": 13.034, "c": 8.53, "beta": 107.09}, "sites": [["K", "2a", 0, 0, 0], ["K", "4g", 0, 0.3382, 0], ["Li", "2d", 0, 0.5, 0.5], ["Zr", "4h", 0, 0.1677, 0.5], ["Te", "4i", 0.2202, 0, 0.697], ["Te", "8j", 0.2399, 0.3268, 0.6997]]}}, "notes_on_the_results": {"notes": ["Through its 6 Te, Li shares edges with 6 Zr. Through its 6 Te, Zr shares edges with 3 Li and 3 Zr. That count leaves out K.", "The relaxed crystal is itself among the listed phases, one from Alexandria.", "No moments survive from a start with parallel spins.", "The band gap is indirect, from Γ to the zone-boundary point k = (0, 1, 0). The least direct gap lies at Γ. Here k is in the reciprocal axes of the conventional cell."], "on_the_method": {"known_error": "On compounds with a large volume per atom in our tests, it missed measured formation enthalpies by 0.06 eV per atom and volumes by 1.7% on average. Its competing phases and elements may have used any of our builds. Put on one zero, their energies agreed within 0.13 meV per atom in nine of ten, but about one magnetic run in fifty ended in another state."}}, "run_times": {"relaxation_and_ground_state": ["The learned potential PET-MAD, first guess at the structure, which DFT may not use (12 atoms): 11 s on 4 vCPUs (AMD EPYC).", "r²SCAN+rVV10 single point, 2 runs (12 atoms, 3×3×3 k-mesh): 9 s and 19 s (spin-polarised) on 4 vCPUs (Intel Xeon).", "r²SCAN+rVV10 single point (12 atoms, 100 k-points): 5 s on 16 vCPUs (AMD EPYC).", "r²SCAN+rVV10 relaxation (12 atoms, 3×3×3 k-mesh, 5 steps): 7 s on 16 vCPUs (Intel Xeon).", "r²SCAN+rVV10 single point with band energies, 2 runs (12 atoms, 3×3×3 k-mesh): 6 s (bands at 27 k-points) and 12 s (bands at 77 k-points) on 16 vCPUs (Intel Xeon).", "r²SCAN+rVV10+SOC single point with band energies, 2 runs (12 atoms, 3×3×3 k-mesh): 7 s (bands at 11 k-points) and 16 s (with a search for the band edges over many further k-points) on 16 vCPUs.", "Together these used 17 vCPU-minutes."]}}